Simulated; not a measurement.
{"formula": "LaNiPdAl", "space_group": "R3m", "property": "orbital make-up of the electronic states", "method": {"name": "r²SCAN, with Löwdin's projections of the states", "program": "our DFT code", "known_error": "In our tests on 61 crystals, our DFT code and VASP agreed within 0.05 eV on a centre and 1 point on a share nine times in ten, but another choice of orbitals often changes a share by 10 to 60% of itself, and typically moves a centre by 0.1 eV, or by 0.3 for an early metal's d and 0.7 for a metal's p."}, "notes": ["Our DFT code projects the states on free atoms' orbitals, made orthogonal by Löwdin's method, and our own script averages over energy, so counts and shares are approximate.", "A shell's centre is the mean energy of the middle 80% of its filled states, over all its element's atoms, and its marks are the means around their 10% and 90% points. Its count includes its share of the bonds, so a formally empty shell has one too.", "Energies are from the Fermi level, and states are counted down to −12 eV, or −17 for La 5d and Al 3p. A shell may have gaps between its marks, so its centre is a mean and needn't be a level. Weight in a distant band can pull a mark far out, and the centre too.", "Densities of states are of both spins, and are converged to about 5%, except beside narrow peaks and in dips. Those at the Fermi level are averaged over about 0.1 eV, so beside a steep edge they take in its tail.", "The rest of the states lies in shells that aren't named, such as most elements' outer s, or in no orbital, as between the atoms. Most metals' empty p shells aren't projected on, so their neighbours' counts and shares take in part of that weight.", "The d shell of La is wide enough to take in part of the neighbours' states, so its weight in the filled states and at the Fermi level can be too high.", "The f shell of La is empty in the free atom, so its count is mixed in from other states, and its weight in the filled states and at the Fermi level depends much on the projection."], "values": {"filled_shells": {"La 5d": {"electrons_per_atom": 2.1, "centre_eV": -2.37, "lower_mark_eV": -5.5, "upper_mark_eV": -0.4}, "La 4f": {"electrons_per_atom": 0.2, "centre_eV": -1.91, "lower_mark_eV": -4.3, "upper_mark_eV": -0.3}, "Ni 3d": {"electrons_per_atom": 8.9, "centre_eV": -1.74, "lower_mark_eV": -3.1, "upper_mark_eV": -1.1}, "Pd 4d": {"electrons_per_atom": 9.3, "centre_eV": -3.76, "lower_mark_eV": -4.9, "upper_mark_eV": -2.0}, "Al 3p": {"electrons_per_atom": 2.2, "centre_eV": -2.78, "lower_mark_eV": -5.1, "upper_mark_eV": -0.5}}, "states_at_the_fermi_level_per_eV_per_atom": 0.58, "mean_states_per_eV_per_atom_in_ranges_from_the_fermi_level": {"−1.5 to 0 eV": 0.93, "−0.3 to 0 eV": 0.51, "0 to 0.3 eV": 0.67, "0 to 1.5 eV": 0.73}, "shares_at_the_fermi_level_percent": {"La 5d": 28, "Al 3p": 27, "Ni 3d": 17, "Pd 4d": 7, "La 4f": 4, "the rest": 17}, "states_at_the_fermi_level_per_eV_per_atom_of_its_element": {"La 5d": 0.65, "La 4f": 0.092, "Ni 3d": 0.4, "Pd 4d": 0.15, "Al 3p": 0.64}}, "structure": {"cell": {"a": 4.282, "c": 14.912}, "sites": [["La", "3a", 0, 0, 0], ["Ni", "3a", 0, 0, 0.2012], ["Pd", "3a", 0, 0, 0.7969], ["Al", "3a", 0, 0, 0.5067]], "relaxed_in": "r²SCAN", "starting_structure": "a calculated one from the Alexandria database"}, "ground_state": {"method": "r²SCAN", "program": "our DFT code", "energy_above_hull_meV_per_atom": 81, "magnetic_order": "none"}, "notes_on_the_results": {"notes": ["Within 1.5 eV of the Fermi level the density of states, per eV and atom and averaged over about 0.1 eV, is highest (3.50) at −1.45 eV. It stays above half of that from −1.78 to −1.32 eV, which reaches beyond those 1.5 eV. Within 1.5 eV of the Fermi level it is lowest (0.43) at −0.85 eV."]}, "run_times": {"this_property": ["Our DFT code, r²SCAN single point with density of states (4 atoms, 10×10×10 k-mesh, 18×18×18 k-mesh for the density of states): 1.8 min on 4 vCPUs (Intel Xeon)."]}}